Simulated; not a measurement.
{"formula": "Na2BiSbS4", "space_group": "P2/m", "property": "refractive index and optical absorption", "method": {"name": "r²SCAN by independent particles, moved to HSE06's gap, without excitons, local fields, phonons or spin–orbit coupling", "program": "dft", "known_error": "In our tests on 54 crystals with direct gaps over 1.2 eV, it missed the refractive index measured below the gap by 3% on average, while Abbe numbers were about a quarter too high, and absorption near the edge was often only half the measured."}, "notes": ["If p, d or f levels of Bi and Sb form a band edge, spin–orbit coupling mixes them, which can brighten a weak or forbidden transition, though not one that parity forbids, and can shrink the spread between polarisations.", "The onsets share the error of HSE06's gap. In our tests on 56 compounds of Tl, Pb or Bi, HSE06 without spin–orbit coupling missed the measured gap by 0.5 eV on average, and was usually too wide.", "Coordinates of k are in the reciprocal axes of the conventional cell.", "The remaining notes are on the crystal's structure and ground state.", "Without spin–orbit coupling, the gap in r²SCAN of a compound of Pb, Bi or Po can be far wider than the real one, as it is in PbTe and Bi₂Te₃.", "With spin–orbit coupling a gap in r²SCAN is usually too narrow, so it needn't be nearer the real one than the gap without."], "caution": "Some of these results are doubtful; see the notes after them.", "structure": {"cell": {"a": 6.934, "b": 4.004, "c": 7.12, "beta": 108.96}, "sites": [["Na", "1a", 0, 0, 0], ["Na", "1e", 0.5, 0.5, 0], ["Bi", "1f", 0, 0.5, 0.5], ["Sb", "1g", 0.5, 0, 0.5], ["S", "2m", 0.2512, 0, 0.7377], ["S", "2n", 0.2602, 0.5, 0.2653]], "relaxed_in": "r²SCAN", "starting_structure": "a calculated one from the Alexandria database"}, "values": {"refractive_index_at_long_wavelengths": 2.97, "electronic_permittivity": 8.81, "refractive_index_at_589_nm": 3.44, "refractive_index_at_589_nm_by_polarisation": {"perpendicular to the ab plane": 3.17, "along a": 3.57, "along b": 3.58}, "birefringence_at_long_wavelengths": 0.269, "birefringence_at_589_nm": 0.411, "abbe_number": null, "onset_of_direct_absorption_at_1_per_μm_eV": 2.2, "onset_above_band_gap_eV": 0.54, "onset_of_direct_absorption_at_10_per_μm_eV": 2.57, "direct_absorption_at_589_nm_per_μm": 0.71, "efficiency_of_an_ideal_solar_cell_0.5_μm_thick_by_direct_absorption_percent": 15.2}, "ground_state": {"method": "r²SCAN", "program": "dft", "energy_above_hull_meV_per_atom": 34, "magnetic_order": "none"}, "notes_on_the_results": {"notes": ["Every transition is moved up by 0.31 eV, which makes the least direct gap 1.93 eV, as in HSE06. The band gap in HSE06 is 1.66 eV, and without phonons nothing is absorbed between the two.", "The transition across r²SCAN's least direct gap, at the zone-boundary point k = (0, 0, 0.5), is weak: its Kane energy 2|p|²/m is 0.50 eV, as a mean over polarisations. The first transition at that point whose mean Kane energy is 1 eV or more lies 1.06 eV higher.", "Some polarisation reaches 1 per μm at 1.97 eV, and at 2.36 eV all of them do, a spread of 0.38 eV. The first polarisation lies nearly perpendicular to the ab plane and the last along b, 90° apart.", "Up to 9 eV, the mean ε₂, smoothed by 0.1 eV, has a peak of 20 at 4.4 eV.", "Light of 589 nm lies above the direct gap, so the index there is the real part of a complex one, which we haven't tested and which can change fast with the wavelength. The mean index rises by 0.4019 from 656 to 486 nm, for an Abbe number of 6.1, which doesn't count, since the crystal absorbs at or near those wavelengths.", "Sunlight (AM1.5G) offers 23.8 mA/cm² above the band gap of 1.66 eV, of which a film 500 nm thick on a mirror, with no reflection at its front, absorbs 12.3 by direct transitions. With only the radiative loss of a perfect absorber with that gap, a film's efficiency would be 15.2%.", "Spin–orbit coupling, which is left out, narrows the least direct gap by 0.33 eV, and may move the onsets by as much. The absorption at 589 nm could then be much stronger. A solar cell's efficiency could be far from this one."]}, "run_times": {"this_property": ["HSE06 single point with band energies (8 atoms, 80 k-points, bands at 4 k-points): 20 s on 16 vCPUs (Intel Xeon).", "r²SCAN single point with independent-particle optics (8 atoms, 100 k-points, 50-point k-mesh for the optics, 72 bands, k·p interpolation between the k-points): 48 s on 4 vCPUs (Intel Xeon).", "r²SCAN single point with independent-particle optics (8 atoms, 100 k-points, 1 k-point for the optics, 15 empty bands): 15 s on 4 vCPUs (Intel Xeon).", "Together these used 9.5 vCPU-minutes."]}}